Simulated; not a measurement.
{"step": "SiH2I* → SiHI* + H*", "face": "C54-TiSi₂(111)", "about": "Part of a network of reactions for the thermal atomic layer deposition of TiSi2 on itself. The slab was cut from the crystal at rev-vdW-DF2's lattice (a = 4.805, b = 8.267, c = 8.541 Å), and is 6.9 Å thick, with its lowest 42% of atoms held and Si outermost. In rev-vdW-DF2 it had the lowest surface energy of 26 endings of 9 low-index faces that aren't polar, each in its smallest cell, at chemical potentials midway between those of the film's equilibria with its two neighbouring solids. In rev-vdW-DF2's tests of this slab with Cl, CO and an adatom, a finer k-mesh than the energies' moved an energy of adsorption by up to 0.01 eV (1.1%), a wider cell (where the site was the same) by 0.006 eV (0.5%), and more held layers by 0.04 eV (3.5%), where the percentages are of those energies' mean size. The film is taken to be this form of the crystal, though it may grow in another, or be amorphous.", "method": "Plane-wave PAW DFT in our DFT code. rev-vdW-DF2 made the structures and vibrations, from starts that learned potentials proposed, and r²SCAN+rVV10, optB88-vdW and RPBE are single points on those structures. optB88-vdW is close kin to rev-vdW-DF2, so their agreement shows little, and RPBE has no dispersion, so it binds large fragments too weakly. A star marks what is adsorbed. Each fragment is alone in its cell on a clean face, where a film that grows is crowded and rough. Energies are electronic, with no zero-point energy unless they say so. The slab is Ti24Si48, with its lowest 30 atoms held, in a cell of 1.36 nm² by 22.5 Å, with a dipole correction. Its k-mesh is 2×2 shifted for structures and 3×3 for energies, which are extrapolated from a Gaussian smearing of 0.2 eV. Each energy had a search for lower electronic states. rev-vdW-DF2's also tested for a magnet, and the other methods have spin only where it found one. Wavenumbers are with the slab held still, so by the reduced mass the stretch of a bond to one of its atoms is too low, by up to about half where that atom is much the lighter. Reactants and products are each at their lowest found, and apart, from runs that aren't among those timed here. Atoms count as bonded within 1.22 times the sum of their covalent radii plus 0.1 Å, and hollows of different stacking aren't told apart.", "search": "The learned potential PET-MAD began 18 scans and 40 guesses with the bonds half made, and refined the lowest, which it also tried at 24 other places. Another learned potential climbed from 32 copies of the lowest tops. DFT tried 4 of the lowest paths, and a lower one may exist. Moves between sites and conformers are taken to be faster than the step. One calculator jumped between all these structures, which is the likely cause of any warning on its trajectory's energy.", "known_errors": ["Against 15 barriers of small molecules on Ru, Rh, Ir and NiAl, derived from measurements (three are those of functionals that match molecular beams, one of them RPBE), the mean absolute error was 0.41 eV (46% of the mean size) in rev-vdW-DF2, 0.50 (55%) in r²SCAN+rVV10, 0.35 (39%) in optB88-vdW and 0.16 (18%) in RPBE. On average rev-vdW-DF2 put the 7 from the gas 0.56 eV (77%) too low, the 5 splittings on the surface 0.29 eV (31%) too low and the 3 recombinations 0.28 eV (22%) too high. In rev-vdW-DF2, 29 differences between them of over 0.2 eV (0.87 on average) were 58% off, and 86% had the right sign. So rev-vdW-DF2 missed our pass mark (0.2 eV and 25%, with differences under 50% off and 85% right in sign). RPBE met it. Trends between faces are barely tested. No measured case had a halogen, a precursor or a large ligand, or was on Mo or a silicide.", "A random 162 steps were searched again on PET-MAD alone, about three times as hard and from another seed. In rev-vdW-DF2 its top was over 0.1 eV lower (about 14% of a typical barrier) in 24, and that much higher in 11. Only 10 of the lower ones were converged saddles that lead to the products, and those were at most 0.5 eV lower.", "As a test of the program alone, VASP made r²SCAN+rVV10 single points on the same structures for 1099 steps of smaller fragments without spin. Its barriers differed from our DFT code's by a mean 0.004 eV (0.6% of their mean size), and by at most 0.03."], "outcome": "The top is a saddle that was converged on DFT's forces, with a negative curvature along its mode. DFT relaxations from its two sides gave the structures before and after it. Those could stop at 0.05 eV/Å, so either may be a shelf and no true minimum.", "top_above_the_reactants_eV": {"rev-vdW-DF2": 0.31, "r²SCAN+rVV10": 0.31, "optB88-vdW": 0.33, "RPBE": 0.27, "range": "0.06 eV, 20% of their mean size (0.02 eV without RPBE)"}, "reaction_energy_eV": {"rev-vdW-DF2": -0.16, "r²SCAN+rVV10": -0.24, "optB88-vdW": -0.13, "RPBE": -0.15, "range": "0.11 eV, 65% of their mean size (0.11 eV without RPBE)", "signs": "agree"}, "rates": {"about": "By transition-state theory, at kT/h over the highest in free energy of the top and the two sides, with no tunnelling, diffusion or count of equivalent paths. Where two fragments meet, a constant is per site, and is to be multiplied by both coverages. The adsorbate's atoms vibrate harmonically on a rigid slab, with imaginary modes and those under 50 cm⁻¹ raised to that, which understates the entropy of what is loosely bound.", "°C": [200, 300, 400], "forward": {"rev-vdW-DF2_zero_point_change_to_the_top_eV": -0.05, "rev-vdW-DF2_prefactor_over_the_top_at_300_°C_per_s": "2.8e+12", "log10_rate_constant_per_s": {"rev-vdW-DF2": [9.6, 10.1, 10.5], "r²SCAN+rVV10": [9.6, 10.2, 10.5], "optB88-vdW": [9.4, 10.0, 10.4], "RPBE": [10.1, 10.5, 10.8], "range": [0.7, 0.5, 0.4], "range_without_RPBE": [0.2, 0.2, 0.1]}}, "backward": {"rev-vdW-DF2_zero_point_change_to_the_top_eV": -0.03, "rev-vdW-DF2_prefactor_over_the_top_at_300_°C_per_s": "6.4e+12", "log10_rate_constant_per_s": {"rev-vdW-DF2": [7.9, 8.8, 9.4], "r²SCAN+rVV10": [7.2, 8.2, 8.9], "optB88-vdW": [8.1, 9.0, 9.6], "RPBE": [8.6, 9.4, 9.9], "range": [1.4, 1.2, 1.0], "range_without_RPBE": [0.9, 0.8, 0.7]}}}, "in_rev-vdW-DF2": {"apart": {"SiH2I*": "Si to 1 Si and 1 Ti; I to 1 Si", "H*": "H to 1 Si and 1 Ti", "SiHI*": "Si to 2 Si and 1 Ti"}, "along_the_path": {"before": {"eV_against_the_top_on_the_structures_mesh": -0.08, "parting_Si1–H3_Å": 1.65, "bonded": "Si to 1 Si and 1 Ti; H to 1 Si"}, "top": {"eV_against_the_top_on_the_structures_mesh": 0.0, "parting_Si1–H3_Å": 2.32, "bonded": "Si to 2 Si and 1 Ti; H to 1 Si"}, "after": {"eV_against_the_top_on_the_structures_mesh": -0.02, "parting_Si1–H3_Å": 2.95, "bonded": "Si to 1 Si and 1 Ti; H to 1 Si"}}, "at_the_top": {"bonds_to_the_slab_Å": {"Si1–Ti(s)": [2.46], "Si1–Si(s)": [2.64, 2.72], "H3–Si(s)": [1.55]}, "own_bonds_Å": {"Si1–H2": 1.5, "Si1–I4": 2.51}, "bader_charge_e": -0.74, "bader_charges_e": {"Si1": 0.97, "H2": -0.62, "H3": -0.61, "I4": -0.48}, "work_function_eV": {"clean": 4.68, "with_it": 4.86}, "d_band_centre_of_the_bonded_atoms_when_clean_eV": 1.13, "largest_move_of_a_slab_atom_Å": 0.42, "wavenumbers_cm-1": "102i 24 31 68 244 341 343 488 543 708 1780 2086", "structure_Å": "Si1 0.00 0.00 1.42; H2 0.71 -0.92 2.37; H3 1.45 1.79 1.77; I4 -1.58 1.19 2.97; Ti(s) -0.05 0.24 -1.03; Si(s) -1.67 -1.49 0.02; Si(s) 1.28 2.10 0.25"}}, "run_times": ["a search for a fragment's poses with the learned potential PET-MAD (76 atoms): 209 s on 16 vCPUs (AMD EPYC).", "a search for a step's saddles with the learned potential PET-MAD (76 atoms): 1,340 s on 16 vCPUs (AMD EPYC).", "rev-vdW-DF2 search for a saddle and its ends in our DFT code, with the learned potential PET-MAD choosing the steps, 2 runs (76 atoms): 306 to 719 s each on 16 vCPUs (AMD EPYC).", "rev-vdW-DF2 relaxation of a slab in our DFT code (72 atoms): 25 s on 16 vCPUs (AMD EPYC).", "rev-vdW-DF2 single point on a slab in our DFT code, with a search for lower electronic states, 3 runs (72 to 76 atoms): 15 to 176 s each on 16 vCPUs (AMD EPYC).", "r²SCAN+rVV10 single point on a slab in our DFT code, with a search for lower electronic states, 2 runs (72 to 76 atoms): 68 to 114 s each on 16 vCPUs (AMD EPYC).", "optB88-vdW single point on a slab in our DFT code, with a search for lower electronic states, 2 runs (72 to 76 atoms): 23 to 57 s each on 16 vCPUs (AMD EPYC).", "RPBE single point on a slab in our DFT code, with a search for lower electronic states, 2 runs (72 to 76 atoms): 31 to 39 s each on 16 vCPUs (AMD EPYC).", "searches for saddles and their ends with a learned potential, and not DFT (76 atoms): 22 s on one shared H100.", "rev-vdW-DF2 force constants of an adsorbate by finite differences in our DFT code (76 atoms): 315 s on 16 vCPUs (AMD EPYC)."]}